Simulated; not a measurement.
{"formula": "Eu2GeS4", "space_group": "P2_1/m", "property": "magnetic ordering temperature, exchange couplings and magnons", "method": {"name": "r²SCAN+U (U = 5.4 eV on Eu) linear response, with a classical Monte Carlo", "program": "The DFT code and UppASD 6.0.2", "known_error": "It gave 0.5 to 2.9 times the measured one, and came within a quarter for none."}, "notes": ["These values belong to the calculated collinear order, which may well not be the real one, and another order would have others.", "The spins are turned slightly, with all the electrons free to relax, and the energy is mapped on E = −Σ J e·e over pairs of unit vectors, so a positive J favours parallel spins.", "The model leaves out anisotropy, which can hold a collinear order against a small gain.", "The Curie–Weiss temperature is much rougher than an ordering temperature, and can have the wrong sign where couplings compete.", "A coupling's neighbours are the number of such pairs that an atom of its first site has, on average.", "With the same couplings, quantum spins S would have mean-field and Curie–Weiss temperatures (S + 1)/S times as large as these classical ones.", "The model leaves out the spins' dipolar energy, which matters where they order at a few kelvin.", "With a U the couplings and magnons may still be too strong. Classical spins order too low, which can hide that in the temperature.", "An element's sites are numbered as they come in the structure.", "The remaining notes are on the crystal's structure and ground state.", "A real form can lie above another if it is made at high pressure or temperature. DFT can also misrank two forms, as r²SCAN puts rutile above anatase, and hcp Co above bcc.", "r²SCAN can make the volume of a compound of divalent Eu 5% too small.", "r²SCAN puts europium's filled 4f states too high, so the real gap may be much wider than r²SCAN's.", "r²SCAN can choose the wrong magnetic order, or give one to a crystal that really has none."], "caution": "Some of these results are doubtful; see the notes after them.", "values": {"curie_temperature_K": null, "mean_field_temperature_K": null, "curie_weiss_temperature_K": 0.77, "model_keeps_the_order": false, "magnon_bandwidth_meV": null, "mean_spins_with_what_they_induce_μB": {"Eu1": 7.0, "Eu2": 7.0}, "chief_couplings": [{"pair": "Eu1–Eu2", "distance_Å": 4.05, "neighbours": 2, "J_meV": 0.68}, {"pair": "Eu1–Eu2", "distance_Å": 6.05, "neighbours": 2, "J_meV": -0.48}, {"pair": "Eu1–Eu2", "distance_Å": 6.08, "neighbours": 2, "J_meV": -0.5}, {"pair": "Eu1–Eu2", "distance_Å": 8.63, "neighbours": 1, "J_meV": 0.1}, {"pair": "Eu1–Eu1", "distance_Å": 4.36, "neighbours": 2, "J_meV": 0.3}, {"pair": "Eu1–Eu1", "distance_Å": 5.26, "neighbours": 2, "J_meV": 0.08}, {"pair": "Eu2–Eu2", "distance_Å": 4.69, "neighbours": 2, "J_meV": 0.04}]}, "structure": {"cell": {"a": 6.674, "b": 6.657, "c": 8.076, "beta": 107.93}, "sites": [["Eu", "2e", 0.2217, 0.25, 0.0547], ["Eu", "2e", 0.2606, 0.25, 0.5651], ["Ge", "2e", 0.7684, 0.25, 0.1973], ["S", "2e", 0.5773, 0.25, 0.3778], ["S", "2e", 0.5898, 0.25, 0.9173], ["S", "4f", 0.0072, 0.0041, 0.7427]], "relaxed_in": "r²SCAN", "starting_structure": "a calculated one from the Materials Project"}, "ground_state": {"method": "r²SCAN", "program": "dft", "energy_above_hull_meV_per_atom": 7, "magnetic_order": "ferromagnetic"}, "notes_on_the_results": {"notes": ["Europium's couplings are weak, so they can be sensitive to the PAW data, to the U, and to the orbitals on which that acts, which here are orthogonalised pseudo-atomic ones.", "In this calculation it is an insulator.", "All of one atom's couplings add up to: Eu1 +0.52, Eu2 −0.12 meV. The model fades them out between 7 and 14 Å, and each sum is of the faded ones, though the chief couplings are given whole. Couplings that aren't listed change these sums markedly.", "Cooled in UppASD, the model ends in another collinear order, 1.5 meV per spin below this order. That gain is 93.7% of the cooled state's energy. In that state the Eu1–Eu2 pairs at 6.05 Å that are parallel in this order have a mean cosine of −1.00, and the Eu1–Eu2 pairs at 6.08 Å that are parallel in this order have a mean cosine of −1.00.", "In a classical Monte Carlo (UppASD) the cooled state orders at 8.3 K, against 12 K in mean field. Since that state isn't the collinear order that was calculated, neither of its temperatures is given as a value. Couplings from small turns may not hold so far from the calculated order, so they suggest only that turning some spins would lower it.", "The response is on a k-mesh of 72 points, with a smearing of 0.05 eV.", "The remaining notes are on the crystal's structure and ground state.", "The crystal lies 7 meV per atom above another structure of this formula, one from the Materials Project in space group P2_1."]}, "run_times": {"this_property": ["r²SCAN+U single point (14 atoms, 48 k-points, spin-polarised, light settings): 18 s on 4 vCPUs (AMD EPYC).", "r²SCAN+U single point with exchange couplings (14 atoms, 72 k-points, spin-polarised): 13 min on 8 vCPUs (Intel Xeon).", "UppASD, classical Heisenberg Monte Carlo temperature scan with the model's ground state (4 spins and 270 couplings per cell, supercells of some thousands of spins): 2.8 min on 2 vCPUs (AMD EPYC).", "Together these used 1.8 vCPU-hours."]}}